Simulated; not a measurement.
{"title": "NH₃ breaking the Si–O back bond of (*O)₂SiF₂, on α-quartz SiO₂(0001) with 9.7 geminal silanols per nm²", "sort": "cleavage of a back bond", "process": "chemical etching, by neutral molecules or atoms in a vacuum, with no ions, light or solvent", "equation": "(*O)₂SiF₂ + NH₃(g) → (*O)SiF₂(NH₂) + *OH", "notation": "A star marks an atom that is bound to the rest of the solid, a dot a dangling bond, and (g) one molecule or atom in the gas.", "surface": "α-quartz SiO₂(0001) with 9.7 geminal silanols per nm². On the reacting Si atom, F and F took the place of OH and OH.", "molecules": ["NH₃, ammonia"], "series": [{"series": "A molecule breaks one of a surface atom's bonds (the proton's relay: none; the surface: α-quartz SiO₂(0001) with 9.7 geminal silanols per nm²; the site: 1; the bond: to *O (a back bond); the atom's end groups: F₂; the atom's bonds to the solid: 2)", "what_changes": "the etchant", "here": "NH₃"}, {"series": "A molecule breaks one of a surface atom's bonds (the etchant: NH₃; the proton's relay: none; the surface: α-quartz SiO₂(0001) with 9.7 geminal silanols per nm²; the site: 1; the atom's end groups at first: F₂; the kind of bond: one to the solid; the earlier steps' gas: HF)", "what_changes": "the number of earlier steps on that atom", "here": "0, (*O)₂SiF₂, bond to *O (a back bond)"}], "method": {"slab": "The slab was cut from the bulk crystal, with five planes of Si. Its lowest layers are held at the bulk's places, and their cut bonds are capped with OH. Its top was annealed with the learned potential PET-MAD-S 1.6, and r²SCAN+rVV10 then chose among several forms. For this record DFT relaxed all but the 56 held atoms of the slab's 145 (Si₃₅H₂₆O₈₂F₂), in a periodic cell of 12.88 by 12.88 Å at 120° (1.44 nm²) that is 25 Å high. The cell's sides and the held atoms' places were set beforehand, with our DFT code, another plane-wave PAW code.", "dft": "Plane-wave PAW DFT in VASP 6.6.1, with a cutoff of 500 eV, the Γ point alone, Gaussian smearing of 0.01 eV and a dipole correction. Each gas is one molecule in a box, at the same cutoff. The PAW datasets are VASP's F_GW_new, H_GW, N_GW_new, O_GW_new and Si, whose projectors are applied in real space on slabs. Structures were converged on r²SCAN+rVV10's own forces, to 0.03 eV/Å unless a doubt says otherwise, by our optimiser, in which a learned potential only chooses the next point. Each energy is then a single point from a fresh start, with its total moment held at a whole number. Where a closed shell on a slab had orbitals that polarise easily, or a narrow gap, a start with opposed moments was tried too, and a triplet if that won, if the gap was narrow or, in r²SCAN+rVV10, if one atom had filled and empty levels close together. A molecule with a small gap was tried at other total moments. Other methods began from r²SCAN+rVV10's moments, and on a slab kept an open shell's total. The lowest state is given, and that search can miss a lower one. The values in HSE06-D3(BJ), rev-vdW-DF2 and RPBE are such single points on r²SCAN+rVV10's structures, and not those methods' own minima or saddles. RPBE has no dispersion term, so can put a state that dispersion binds, as it does a large adsorbed molecule, far too high. Short launches in RPBE start each run, seed its spins, and print the charges of r²SCAN+rVV10's orbitals, which they then hold still. Their energies and forces, of which VASP can warn, aren't used. HSE06's exact exchange is on VASP's coarser grid (PRECFOCK = Fast), which by an estimate puts about 1% of such cases off by 0.02 to 0.05 eV, or over 10% of a small value.", "search": "Paths were searched with the potential PET-MAD (PET-MAD-S 1.6, learned from r²SCAN without spin), with D3(BJ) added. From 2 choices of reacting atoms it relaxed 179 poses with the bonds half made, tried to climb from 26 of them to saddles, and drove the bonds from 16 other starts, and found 36 paths, repeats included. 5 of the lowest paths were then tried in DFT. The record gives one that runs downhill from the gas if there is one, and otherwise the lowest, preferring those without side reactions. Each saddle has a negative curvature in DFT, and was followed down on both sides. A lower path, or another reaction altogether, may exist. Any barrier between the gas and the path's start wasn't searched for in DFT. Beside those counts, a second search from 40 new starts, with another learned potential, offered DFT two further paths. The path that is given came from it. The lowest product was also sought by a second search, from new starts.", "clusters": "A value “on a cluster” is the slab's in HSE06-D3(BJ), plus the named method's less HSE06-D3(BJ)'s on H7F2NO2Si2, which is cut from each structure around the reacting atoms, with H on its 4 cut bonds. A gas is its own cluster. Those runs are PySCF's, all-electron and scalar-relativistic (X2C), with density fitting and no counterpoise correction. The functionals are in x2c-TZVPPall with added diffuse functions, and the VV10 and rVV10 terms are evaluated on densities that were converged without them. CCSD(T) is on restricted Hartree–Fock orbitals in x2c-TZVPPall, with a frozen core, and without the empty natural orbitals that MP2 and HSE06 hardly fill. MP2 adds those orbitals and the step to x2c-QZVPPall with diffuse functions, without extrapolating. Whatever the cluster leaves out, such as most of a molecule's binding by dispersion, stays the hybrid's. As a test of the cut, the change from r²SCAN+rVV10 to HSE06-D3(BJ) in the barrier differs by 0.01 eV between cluster and slab, or 1% of that value. In six steps of deposition, ωB97M-V's values on a cluster lay a mean 0.07 eV (6%) from its values on the whole slab in our DFT code, mostly binding more, and 0.19 eV (25%) for one adsorption.", "zero_point_terms": "They are harmonic, from the vibrations of 10 atoms at and around the reacting bonds, with all the others held. DFT's are from central differences of 0.03 Å, which soften the turning of an X–H, so that a free H₂'s or HF's reads up to about 200i cm⁻¹. "}, "known_errors": ["Where 17 saddles from the same search were set against experiments, mostly for small molecules on silicon and metals, r²SCAN+rVV10's energy from the gas was off by 0.38 eV on average (70% of their mean size), and too low in 16. Against seven measured activation energies of eliminations from silanes, halodisilanes and germanes in the gas, r²SCAN+rVV10 with zero-point terms was off by 0.18 eV on average (8%), and missed our mark on the changes between like reactions (0.28 eV off, or about 100% of their mean size). On those molecules ωB97M-V (7%) and CCSD(T) (5%) met our marks. The highest step of one atom's removal didn't predict the measured activation energies of eight whole etches of Si and SiO₂, and missed our mark. Three of those, all by halogens or their atoms, had a stage for which no path to a stable product was found, and the other five were off by 0.8 eV on average (about 80%). These checks, and any counts of repeated searches, are from calculations in our DFT code, another code. The quickest 26 of 28 steps that were searched afresh in both codes had the same sort of outcome, though in one a search found only a part of the path. Their r²SCAN+rVV10 barriers and other energies differed by a mean 0.018 eV (under 2%), and by at most 0.05 eV but for two reaction energies (0.13 and 0.28 eV), whose searches probably found different products. The other 2 weren't compared.", "In a random 44 steps with a whole barrier, a harder search from another seed moved that by a mean 0.04 eV (3%), and lowered no highest saddle by over 0.05 eV, but in two it found only a barrier 0.3 or 0.5 eV (5 or 48%) higher. Of eight with a partial or stray path, it lowered one by 1.05 eV (75% of those barriers' mean). Of 11 with no barrier, it gave a saddle in one. ", "Energies are electronic ones, extrapolated to no smearing, with no zero-point, thermal or entropy terms and no spin–orbit coupling. They hold for this slab and coverage, and the slab's size wasn't varied for this case."], "doubts": ["Some of these results are doubtful; see the notes after them."], "reacting_bonds": {"mechanism_searched": "The reacting Si atom gains NH₂, and the O atom from which it parts gains H.", "site_and_mechanism": "directly", "bonds_to_form": ["Si85–N146", "O78–H147"], "bonds_to_break": ["N146–H147", "Si85–O78"]}, "outcome": "One saddle was found on the path.", "values": [{"quantity": "barrier", "definition": "The energy of the saddle less that of the adsorbed complex. The path itself starts 0.81 eV above the latter, and no barrier between those two was calculated.", "eV": {"r²SCAN+rVV10": 1.67, "CCSD(T) on a cluster": 1.86, "HSE06-D3(BJ)": 1.74, "rev-vdW-DF2": 1.61, "RPBE": 2.03, "ωB97M-V on a cluster": 1.76}, "agreement": "The slab's 3 methods with dispersion span 0.13 eV, or 8% of r²SCAN+rVV10's value.", "zero_point_term_to_add_eV": {"r²SCAN+rVV10": 0.02}}, {"quantity": "saddle's energy from the gas", "definition": "The energy of the saddle less that of the reactants apart. It's negative where the saddle lies below the gas's level.", "eV": {"r²SCAN+rVV10": 0.86, "CCSD(T) on a cluster": 1.08, "HSE06-D3(BJ)": 0.95, "rev-vdW-DF2": 0.82, "RPBE": 1.56, "ωB97M-V on a cluster": 0.98}, "agreement": "The slab's 3 methods with dispersion agree on the sign, and span 0.13 eV, or 15% of r²SCAN+rVV10's value. RPBE, without dispersion, has the same sign as r²SCAN+rVV10.", "zero_point_term_to_add_eV": {"r²SCAN+rVV10": 0.12}}, {"quantity": "reverse barrier", "definition": "The energy of the saddle less that of the path's end.", "eV": {"r²SCAN+rVV10": 0.37, "CCSD(T) on a cluster": 0.41, "HSE06-D3(BJ)": 0.38, "rev-vdW-DF2": 0.27, "RPBE": 0.42, "ωB97M-V on a cluster": 0.38}, "agreement": "The slab's 3 methods with dispersion span 0.11 eV, or 30% of r²SCAN+rVV10's value.", "zero_point_term_to_add_eV": {"r²SCAN+rVV10": 0.04}}, {"quantity": "adsorption energy", "definition": "The energy of the adsorbed complex less that of the reactants apart. It's negative where the gas binds, before it reacts. Only places near the reacting sites were searched.", "eV": {"r²SCAN+rVV10": -0.81, "CCSD(T) on a cluster": -0.78, "HSE06-D3(BJ)": -0.78, "rev-vdW-DF2": -0.79, "RPBE": -0.48, "ωB97M-V on a cluster": -0.78}, "agreement": "The slab's 3 methods with dispersion agree on the sign, and span 0.03 eV, or 4% of r²SCAN+rVV10's value. RPBE, without dispersion, has the same sign as r²SCAN+rVV10.", "zero_point_term_to_add_eV": {"r²SCAN+rVV10": 0.1}}, {"quantity": "reaction energy", "definition": "The energy of the path's end less that of the reactants apart. It's negative where the step releases energy. The product is the minimum in which this path ends, and may not be the lowest.", "eV": {"r²SCAN+rVV10": 0.49, "CCSD(T) on a cluster": 0.67, "HSE06-D3(BJ)": 0.57, "rev-vdW-DF2": 0.55, "RPBE": 1.14, "ωB97M-V on a cluster": 0.6}, "agreement": "The slab's 3 methods with dispersion agree on the sign, and span 0.08 eV, or 16% of r²SCAN+rVV10's value. RPBE, without dispersion, has the same sign as r²SCAN+rVV10.", "zero_point_term_to_add_eV": {"r²SCAN+rVV10": 0.08}}, {"quantity": "reaction energy to the lowest product found", "definition": "The same equation's energy, to the lowest product of a separate search over sites and conformers, which a learned potential proposed and DFT relaxed. No path to that product was calculated. This case's series take this value. Its route or site: directly. In it O77 is bonded to H147 and Si70; Si85 is bonded to F145, O78, F144 and N146; N146 is bonded to H149, H148 and Si85; H147 is bonded to O77.", "eV": {"r²SCAN+rVV10": -0.01, "HSE06-D3(BJ)": 0.06, "rev-vdW-DF2": 0.03, "RPBE": 0.65}, "agreement": "The slab's 3 methods with dispersion lie on both sides of zero, and span 0.07 eV."}], "rate_constants": {"about": "log₁₀ of rates in s⁻¹ over one saddle at one site, by harmonic transition-state theory. Each takes its method's energies, and r²SCAN+rVV10's quantum vibrations of the atoms that the zero-point terms cover, with those under 50 cm⁻¹ raised to that. The spread is that of the methods with dispersion. It isn't the whole error, since tunnelling, other paths, anharmonic motion and the other atoms' entropy are left out. None is given where a barrier is too low for the theory, or from a molecule that the method binds by under 3kT. They haven't been checked against measurements, and aren't rates of growth or etching.", "tables": [{"of": "From the gas over the saddle. It's for a free site and an ideal gas at 1 Torr, and holds while adsorbed molecules mostly desorb again. None is given where they would mostly fill the site.", "rates": [{"celsius": 250, "log10_per_second": {"r²SCAN+rVV10": -8.0, "CCSD(T) on a cluster": -10.1, "HSE06-D3(BJ)": -8.9, "rev-vdW-DF2": -7.5, "RPBE": -14.7, "ωB97M-V on a cluster": -9.1}, "spread_in_decades": 2.6}, {"celsius": 600, "log10_per_second": {"r²SCAN+rVV10": -4.2, "CCSD(T) on a cluster": -5.5, "HSE06-D3(BJ)": -4.8, "rev-vdW-DF2": -4.0, "RPBE": -8.3, "ωB97M-V on a cluster": -4.9}, "spread_in_decades": 1.5}]}, {"of": "From the adsorbed complex over the saddle. The molecule can desorb instead, so this doesn't rank gases by how readily they react.", "rates": [{"celsius": 25, "log10_per_second": {"r²SCAN+rVV10": -17.2, "CCSD(T) on a cluster": -20.4, "HSE06-D3(BJ)": -18.3, "rev-vdW-DF2": -16.1, "RPBE": -23.3, "ωB97M-V on a cluster": -18.7}, "spread_in_decades": 4.3}, {"celsius": 250, "log10_per_second": {"r²SCAN+rVV10": -5.2, "CCSD(T) on a cluster": -7.0, "HSE06-D3(BJ)": -5.8, "rev-vdW-DF2": -4.5, "RPBE": -8.6, "ωB97M-V on a cluster": -6.0}, "spread_in_decades": 2.5}, {"celsius": 600, "log10_per_second": {"r²SCAN+rVV10": 1.2, "CCSD(T) on a cluster": 0.1, "HSE06-D3(BJ)": 0.8, "rev-vdW-DF2": 1.6, "RPBE": -0.9, "ωB97M-V on a cluster": 0.7}, "spread_in_decades": 1.5}]}, {"of": "Backwards from the path's end over the saddle.", "rates": [{"celsius": 25, "log10_per_second": {"r²SCAN+rVV10": 5.3, "CCSD(T) on a cluster": 4.7, "HSE06-D3(BJ)": 5.1, "rev-vdW-DF2": 7.1, "RPBE": 4.5, "ωB97M-V on a cluster": 5.2}, "spread_in_decades": 2.4}, {"celsius": 250, "log10_per_second": {"r²SCAN+rVV10": 8.2, "CCSD(T) on a cluster": 7.9, "HSE06-D3(BJ)": 8.1, "rev-vdW-DF2": 9.2, "RPBE": 7.8, "ωB97M-V on a cluster": 8.2}, "spread_in_decades": 1.3}, {"celsius": 600, "log10_per_second": {"r²SCAN+rVV10": 9.7, "CCSD(T) on a cluster": 9.5, "HSE06-D3(BJ)": 9.7, "rev-vdW-DF2": 10.3, "RPBE": 9.4, "ωB97M-V on a cluster": 9.7}, "spread_in_decades": 0.8}]}]}, "states": {"about": "All of these are r²SCAN+rVV10's, unless a key names another method. An atom's number is its place in the cell, and a bonded neighbour is any atom within about 1.3 times the sum of the covalent radii, which at a saddle can be a mere contact. Energies count from the surface before the step, with any arriving gas far away. An imaginary wavenumber is from DFT's curvature along a direction that the optimiser's model gave, so its size is roughly a lower limit. Stiff vibrations are the harmonic ones above 1300 cm⁻¹, of the atoms around the reacting bonds alone. A slab's gap and edges are those of the whole thin slab at its k-points, surface states and underside included, so they aren't the material's own. Where a molecule has no bound empty level, its LUMO is a state of its box. The dipole is the whole cell's, and is positive where its positive end is on top. Bader's charges are from VASP's smooth valence density, in basins that critic2 found, and in tests lay up to 0.23 e from those of our DFT code (about 6% of Si's, and 10% of H's). ", "in_order": [{"state": "the surface before the step", "is": "a minimum", "lengths_Å": {"Si85–O78": 1.6}, "bonded_neighbours_Å": {"O78": "Si85 1.60, Si66 1.63", "Si85": "F145 1.58, F144 1.58, O77 1.60, O78 1.60"}, "bader_charges_e": {"O78": -1.63, "Si85": 3.27}, "gap_eV": {"r²SCAN+rVV10": 6.22, "HSE06-D3(BJ)": 7.41}, "band_edges_from_the_vacuum_eV": {"r²SCAN+rVV10": {"highest_filled": -8.17, "lowest_empty": -1.95}, "HSE06-D3(BJ)": {"highest_filled": -9.11, "lowest_empty": -1.7}}, "dipole_e_Å": -0.09, "angles_deg": {"Si85–O78–Si66": 138}}, {"state": "the arriving gas", "is": "a molecule of NH₃", "lengths_Å": {"N146–H147": 1.01}, "stiff_vibrations_per_cm": [1663, 1665, 3449, 3570, 3574], "bonded_neighbours_Å": {"N146": "H148 1.01, H147 1.01, H149 1.01", "H147": "N146 1.01"}, "bader_charges_e": {"N146": -1.23, "H147": 0.41}, "homo_lumo_gap_eV": {"r²SCAN+rVV10": 6.21, "HSE06-D3(BJ)": 6.75}}, {"state": "the adsorbed complex", "is": "a minimum off the path, the lowest that was found with the gas whole, which may lie at another site", "energy_eV": -0.81, "lengths_Å": {"N146–H147": 1.02, "N146–H127": 1.64, "N146–O121": 2.67}, "stiff_vibrations_per_cm": [1652, 1669, 3417, 3523, 3553], "bonded_neighbours_Å": {"O121": "H127 1.03, Si87 1.62", "H127": "O121 1.03", "N146": "H147 1.02, H149 1.02, H148 1.02", "H147": "N146 1.02"}, "bader_charges_e": {"O121": -1.51, "H127": 0.66, "N146": -1.27, "H147": 0.42, "sum over the atoms from the gas": 0.09}, "gap_eV": {"r²SCAN+rVV10": 6.19, "HSE06-D3(BJ)": 7.25}, "dipole_e_Å": 0.31}, {"state": "the path's start", "is": "a minimum", "energy_eV": 0.0, "lengths_Å": {"Si85–N146": 1.88, "O78–H147": 2.48, "N146–H147": 1.02, "Si85–O78": 1.75}}, {"state": "the saddle", "is": "a saddle", "energy_eV": 0.86, "lengths_Å": {"Si85–N146": 1.79, "O78–H147": 1.84, "N146–H147": 1.03, "Si85–O78": 2.72}, "angles_deg": {"H147–N146–Si85": 103, "O78–Si85–N146": 64, "N146–H147–O78": 121, "Si85–O78–H147": 55}, "stiff_vibrations_per_cm": [1407, 1577, 1634, 2920, 3224, 3454], "bonded_neighbours_Å": {"O78": "Si66 1.58", "Si85": "F144 1.57, F145 1.57, O77 1.60, N146 1.79", "N146": "H148 1.02, H147 1.03, H149 1.05, Si85 1.79", "H147": "N146 1.03"}, "bader_charges_e": {"O78": -1.54, "Si85": 3.24, "N146": -1.58, "H147": 0.55, "sum over the atoms from the gas": 0.05}, "gap_eV": {"r²SCAN+rVV10": 5.6, "HSE06-D3(BJ)": 6.69}, "dipole_e_Å": 0.16}, {"state": "the path's end", "is": "a minimum", "energy_eV": 0.49, "lengths_Å": {"Si85–N146": 1.72, "O78–H147": 0.97, "N146–H147": 1.97, "Si85–O78": 3.11}, "stiff_vibrations_per_cm": [1589, 3347, 3491, 3608], "bonded_neighbours_Å": {"O78": "H147 0.97, Si66 1.61", "Si85": "F145 1.58, F144 1.59, O77 1.62, N146 1.72", "N146": "H148 1.02, H149 1.03, Si85 1.72", "H147": "O78 0.97"}, "bader_charges_e": {"O78": -1.52, "Si85": 3.23, "N146": -1.68, "H147": 0.69, "sum over the atoms from the gas": -0.02}, "gap_eV": {"r²SCAN+rVV10": 6.29, "HSE06-D3(BJ)": 7.47}, "dipole_e_Å": 0.04}]}, "structures": {"about": "Positions in Å of the reacting groups and the atoms that hold them, with the vacuum along +z. The minima and saddles are r²SCAN+rVV10's. The slab is periodic in its plane, so two bonded atoms may be printed a cell apart.", "the path's start": "Si66 4.12 0.79 12.55; O77 1.53 -1.00 13.04; O78 3.76 -0.31 13.70; Si85 2.26 -0.74 14.49; F144 2.23 0.70 15.25; F145 0.96 -1.23 15.38; N146 3.19 -1.99 15.53; H147 4.21 -2.00 15.45; H148 2.95 -1.78 16.49; H149 2.83 -2.96 15.38", "the saddle": "Si66 4.20 0.85 12.56; O77 1.27 -1.01 13.36; O78 4.01 -0.16 13.77; Si85 1.69 -1.01 14.90; F144 1.92 0.41 15.53; F145 0.70 -1.69 15.91; N146 3.10 -2.08 15.14; H147 3.69 -1.89 14.31; H148 3.69 -1.82 15.93; H149 2.83 -3.09 15.24", "the path's end": "Si66 4.23 1.04 12.45; O77 1.31 -1.15 13.48; O78 4.06 0.24 13.84; Si85 1.59 -1.19 15.08; F144 1.58 0.29 15.65; F145 0.53 -1.96 15.95; N146 3.14 -1.86 15.39; H147 3.82 -0.70 13.95; H148 3.45 -1.61 16.33; H149 3.09 -2.88 15.37"}, "notes_on_the_results": {"doubts": ["The path's start lies 0.81 eV above the adsorbed complex. No path up to it was converged, so a higher saddle may lie there."]}, "run_times": ["search for the lowest product with the learned potential PET-MAD and D3(BJ) (149 atoms): 557 s on 16 vCPUs (Intel Xeon).", "search for the step's paths with the learned potential PET-MAD and D3(BJ) (149 atoms): 6,122 s on 16 vCPUs (AMD EPYC).", "starts for a second search with the learned potential PET-MAD and D3(BJ) (149 atoms): 667 s on 8 vCPUs (AMD EPYC).", "searches for saddles and their ends with a learned potential, and not DFT (149 atoms): 58 s on one shared H100.", "single points on a second search's paths with the learned potential PET-MAD and D3(BJ) (149 atoms): 218 s on 4 vCPUs (AMD EPYC).", "first guesses at the step's saddles with the learned potential PET-MAD and D3(BJ) (149 atoms): 817 s on 16 vCPUs (AMD EPYC).", "relaxations with a learned potential, and not DFT (149 atoms): 54 s on one shared H100.", "checks of the proposed structures with the learned potential PET-MAD and D3(BJ) (149 atoms): 27 s on 8 vCPUs (AMD EPYC).", "single points of a molecule or a capped cluster in HSE06-D3(BJ), ωB97M-V, r²SCAN+rVV10, in a triple-zeta basis, in PySCF, 5 runs (4 to 14 atoms): 16 to 114 s each on 8 vCPUs (AMD EPYC).", "CCSD(T) of a molecule or a capped cluster in a triple-zeta basis, with MP2 in a quadruple-zeta one, in PySCF, 2 runs (4 to 10 atoms): 10 to 108 s each on 8 vCPUs (AMD EPYC).", "CCSD(T) of a molecule or a capped cluster in a triple-zeta basis, with MP2 in a quadruple-zeta one, in PySCF, 3 runs (14 atoms): 173 to 203 s each on 16 vCPUs (AMD EPYC)."]}